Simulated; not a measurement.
{"formula": "Bi2Se2S", "space_group": "Pnma", "property": "point defect", "of": {"defect": "F on Se's site", "site": ["Se", "4c", 0.2217, 0.25, 0.2994]}, "method": {"name": "r²SCAN+rVV10 supercell at one k-point, searched from several starting structures in PBEsol, corrected for its size, and set against HSE06's band edges", "program": "VASP 6.6.1, with our DFT code for the band edges and the permittivity, and pydefect 0.10.1 for the correction"}, "notes": ["Charges from +1 to −1 were calculated, in a supercell of 60 atoms whose images lie 11.4 Å apart. There, at one mean-value k-point, away from Γ, VASP relaxed twelve defect structures with PBEsol, and then, with r²SCAN+rVV10, the best at each charge that the defect held. A relaxation stops, often at its first step in the second functional, once it is predicted to gain under 4 meV more in the first or 8 meV in the second, and that gain is counted. One that runs out of steps may have up to 50 meV left. The size correction (after Kumagai and Oba) uses a static permittivity of 21 to 110 by axis. Of two sites it is on the one that is lowest at a charge of +1, by 0.25 eV in PBEsol. Its other charges were started only there, and on another site its levels may differ.", "Only the nearest neighbours are listed, so longer bonds may be left out.", "The remaining notes are on the crystal's structure and ground state.", "Without spin–orbit coupling, the gap in r²SCAN+rVV10 of a compound of Pb, Bi or Po can be far wider than the real one, as it is in PbTe and Bi₂Te₃.", "With spin–orbit coupling a gap in r²SCAN+rVV10 is usually too narrow, so it needn't be nearer the real one than the gap without."], "caution": "The crystal's structure or ground state is in some doubt; see the notes after the results.", "values": {"host_band_gap_eV": 1.54, "stable_charges": [1, 0], "transition_levels": [{"charges": "+1/0", "above_valence_band_eV": 1.53, "below_conduction_band_eV": 0.0, "kind": "shallow donor"}], "formation_energy_with_fermi_level_at_valence_band_top_eV": {"+1": -0.56, "0": 0.97, "-1": 2.79}, "formation_energy_with_fermi_level_in_mid_gap_eV": 0.21, "growth_for_these_energies": {"favours_the_defect": "most", "chemical_potentials_from_elements_at_0_K_eV": {"F": -3.56, "Se": -0.73}, "in_equilibrium_with": ["the phases into which the crystal would decompose, in its place", "elemental Bi", "solid Bi₂Se₃ from the Materials Project", "solid BiF₃ from the Materials Project"]}}, "structure": {"cell": {"a": 11.651, "b": 4.084, "c": 11.366}, "sites": [["Bi", "4c", 0.0131, 0.25, 0.1656], ["Bi", "4c", 0.3387, 0.25, 0.9627], ["Se", "4c", 0.0526, 0.25, 0.6337], ["Se", "4c", 0.2217, 0.25, 0.2994], ["S", "4c", 0.3815, 0.25, 0.5546]], "relaxed_in": "r²SCAN+rVV10", "starting_structure": "a calculated one from the Materials Project"}, "ground_state": {"method": "r²SCAN+rVV10", "program": "our DFT code", "energy_above_hull_meV_per_atom": 9, "magnetic_order": "none"}, "notes_on_the_results": {"notes": ["Aligned by the mean electrostatic potential, HSE06's valence-band top lies 0.21 eV below r²SCAN+rVV10's, and its conduction-band bottom 0.07 eV above r²SCAN+rVV10's, whose gap is 1.26 eV with the supercell's settings. These values leave out spin–orbit coupling, which narrows the ground state's gap by 0.47 eV. Unless it is said below, a deep level stays put while those edges move, so its depth changes by that edge's shift.", "The level (+1/0) is shallow: no deeper state of its electron was found by a search that began in PBEsol, and a hydrogen-like model with a calculated band mass of 0.57 free-electron masses binds it by under 0.01 eV. No negative state was found to be stable in the gap (though the crossing (+1/−1) lies only 0.14 eV inside the conduction band).", "At a charge of +1, it has 3 Bi at 2.44 to 2.77 Å and 1 S at 3.40 Å, where Se had 4 Bi at 2.85 to 3.42 Å and 1 S at 3.45 Å (of which 1 Bi is now 4.16 Å away), and lies 0.8 Å off the site.", "At a charge of −1 it or the atoms near it can rearrange, but the best such structure that was found misses being stable by 0.29 eV where it comes nearest: it has 2 Bi at 2.18 to 3.39 Å, where Se had 4 Bi at 2.85 to 3.42 Å and 1 S at 3.45 Å (of which 2 Bi are now 3.50 Å away and 1 S is now 4.19 Å away), and lies 1.1 Å off the site.", "These energies put the crystal 8 meV per atom above its competing phases of other formulas, which is within the functional's error, so it is taken as level with them, which narrows the chemical potentials' range or fixes them.", "F₂ is taken as no richer than at 1000 K and 1 bar, and all else is at 0 K. With the Fermi level less than 0.56 eV above the valence-band top its energy is below zero, so it would form until it had pushed the Fermi level back.", "The remaining notes are on the crystal's structure and ground state.", "The crystal lies 9 meV per atom above another structure of this formula, one built by analogy with a form of Bi₂Te₂S, in space group R-3m.", "The ground state's band edges weren't searched for again with spin–orbit coupling, so its gap with that may be too wide."], "on_the_method": {"known_error": "Twenty donors' levels were 0.15 eV from measured ones on average, but the seven deeper than 0.1 eV were 0.4 off and the worst 1.4; formation energies were 0.5 eV off for Schottky and Frenkel pairs, nearly all in halides, and a like calculation of neutral oxygen vacancies was 0.8 eV off."}}, "run_times": {"this_property": ["Our DFT code, r²SCAN single point, 2 runs (20 atoms): 18 s (20 k-points) and 24 s (84 k-points) on 4 vCPUs.", "Our DFT code, r²SCAN single point with band energies, 3 runs (20 atoms, 20 k-points): from 26 s (bands at 24 k-points) to 33 s (bands at 18 k-points) on 4 vCPUs (Intel Xeon), summing to 91 s.", "Our DFT code, HSE06 single point with band energies (20 atoms, 32 k-points, bands at 4 k-points): 3.4 min on 32 vCPUs (AMD EPYC).", "Our DFT code, r²SCAN single point with band energies (20 atoms, 63 k-points, bands at 4 k-points): 36 s on 4 vCPUs (AMD EPYC).", "Our DFT code, r²SCAN DFPT Γ-point phonons, permittivity and Born charges with their ground state (20 atoms, 40 k-points, further k-points of its own for the field's response): 3.8 min on 16 vCPUs (AMD EPYC).", "pydefect, finite-size charge corrections, 11 runs: 2 to 4 s each on 4 vCPUs (AMD EPYC), summing to 36 s.", "Its runs, timed or not, include those on the perfect crystal, and any on an element, but not those behind its hull of competing phases."]}}